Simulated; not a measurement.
{"film": "amorphous InGaZnO₄", "defect": "one H in an oxygen vacancy", "method": "Plane-wave PAW DFT in VASP 6.6.1, with the potentials In_d, Ga_d_GW, Zn, O and H, at 450 eV, in a periodic amorphous cell of about 72 metal atoms, made self-consistent at the one k-point (¼, ¼, ¼). Each run begins with a rough one in PBEsol, which in a charged cell gives a BRMIX warning, as it starts from neutral atoms. Every run is a single point at a structure that r²SCAN relaxed in our DFT code, in a cell that a learned potential had quenched. A defect's structure is a minimum from a search about one site. It needn't be the lowest there, nor its charge the stable one. The cell has one defect for about 100 O, and a uniform background cancels any charge. Its O are matched to the perfect film's by the least movement, which also names any vacant site, and a distance from the defect is from the nearest of that site and its H. r²SCAN and LAK are meta-GGAs, and HSE06 is a screened hybrid. A hyperfine coupling, as ESR or ENDOR sees it, is between the cell's one unpaired electron and a nucleus, with the atoms at rest, scalar relativity and no spin–orbit coupling. It has an isotropic (Fermi contact) part and a dipolar one, and its principal values include both. The core's polarisation is included for O, and left out for the metals. The nuclear g-factors are 5.586 for ¹H, −0.758 for ¹⁷O, 1.231 for ¹¹⁵In, 1.344 for ⁶⁹Ga and 0.350 for ⁶⁷Zn, from PySCF's table. An atom's spin is that within its own sphere, so the atoms' spins add up to less than one, and H's small sphere holds only about 37% of a neutral H atom's. The spread is the share of the atoms over which the spin lies, by the participation ratio of their spins' sizes. The pattern's standard deviation is that in field of all the ESR lines together, resolved splittings included, from the couplings of all the cell's In, Ga and H, taken as those isotopes, over all directions, at a g of 2 and in a much greater field. It isn't one line's width, and where one nucleus gives most of it, ESR may see separate lines. In, Ga and Zn count as bonded to O within 2.65, 2.35 and 2.5 Å, and to H within 2.45, 2.2 and 2.25, and H to O within 1.3.", "film's_making": "The film is modelled by 8 cubic, periodic and stoichiometric cells of 168 atoms, with no surface and no hydrogen of their own. A learned potential cooled each from a melt, at 10 K/ps from 1,900 to 700 K, at no pressure. r²SCAN relaxed the cells to zero pressure, though a cube keeps a shear stress of about 1 GPa, and aged them: it put a vacancy (neutral, and +2) or a proton at each O, or a hydride beside each metal atom, relaxed, undid that and relaxed again, and kept any form that was over 0.04 eV lower with no O–O or metal–metal bond. A wider search can still find lower ones. A sputtered or ALD film isn't made so, and its structure may differ.", "known_errors": "Such a form is almost never the stable one, and many sites have none. Of about 2,100, 99% lay over the mean of the two neighbouring charges in HSE06, and a neutral H atom by 1.7 to 3.2 eV. In eight small radicals in r²SCAN, each element's largest principal values were on average within 3% of those of PySCF with all electrons. In another, whose spin lies in a p orbital of O, r²SCAN's isotropic part there was 50% too large, and HSE06's 4%. At a Zn with spin in its d shell, the core's term that is left out can exceed the isotropic coupling. In six defects' cells in r²SCAN, four k-points moved the largest isotropic coupling by at most 3%, though in three the gap closed, so a larger cell, which wasn't tried, might not hold the electron so. LAK's and HSE06's values are at r²SCAN's structure, and would differ at their own. No second code has repeated a film.", "lab_check": "Against the largest principal values at ten nuclei, of interstitial Zn in ZnSe, H in CaF₂, muonium in MgO and the radicals ZnH, GaO and InO, HSE06's median miss was 5%, with eight within 30%, which passes our bars of 15% and three quarters. r²SCAN's was 5%, and LAK's 6%. But the only Ga and In among them, in GaO and InO, were 46 and 68% too small in HSE06, 30 and 44% in r²SCAN, and 10 and 12% in LAK. We found no measured coupling of a vacancy, or in a film.", "series": "Hyperfine couplings: single H atoms in oxygen vacancies in amorphous InGaZnO₄", "cell": {"name": "cell 6, site 132", "atoms_with_no_defect": "In24 Ga24 Zn24 O96", "side_Å": 12.75, "film's_density_g/cm³": 5.84}, "charge": "0", "hydrogen_is": "H on metal", "metals_about_the_vacant_site_in_the_perfect_film": "GaZn3", "about_this_form": ["In r²SCAN this form's highest filled level lies over the conduction edge or within 0.3 eV of it, so in a larger cell the band may take its electrons."], "electrons": "one more than O²⁻, OH⁻, H⁻ and H₂ need", "spin's_spread": {"r²SCAN": 0.064, "LAK": 0.06, "HSE06": 0.058}, "atom_with_the_most_spin_in_its_sphere": {"r²SCAN": "Zn 71", "LAK": "Zn 71", "HSE06": "Zn 71"}, "nuclei,_which_are_any_H_and_the_atoms_with_the_most_spin_or_contact_density": [{"nucleus": "¹H of atom 167", "neighbours_(and_how_many_O_each_metal_has)": "Zn at 1.69 Å (3 O), Zn at 1.77 Å (3 O); nearest O at 2.63 and 2.79 Å", "spin_in_s,_p_and_d": {"r²SCAN": "0.061 0.001 0.000", "LAK": "0.059 0.001 0.000", "HSE06": "0.059 0.001 0.000"}, "isotropic_coupling_MHz": {"r²SCAN": 243, "LAK": 233, "HSE06": 228}, "principal_values_MHz": {"r²SCAN": [240, 242, 247], "LAK": [229, 232, 237], "HSE06": [224, 226, 233]}}, {"nucleus": "⁶⁷Zn of atom 71", "neighbours": "O at 1.99, 2.00 and 2.00 Å; nearest metal Zn at 2.70 Å", "from_the_defect_Å": 1.91, "in_the_perfect_film": "O at 1.94, 1.99, 1.99 and 1.99 Å; nearest metal Zn at 2.93 Å", "moved_from_there_Å": 0.09, "spin_in_s,_p_and_d": {"r²SCAN": "0.083 0.060 -0.006", "LAK": "0.090 0.067 -0.010", "HSE06": "0.086 0.060 -0.004"}, "isotropic_coupling_MHz": {"r²SCAN": 385, "LAK": 400, "HSE06": 384}, "principal_values_MHz": {"r²SCAN": [375, 376, 404], "LAK": [389, 390, 421], "HSE06": [374, 375, 404]}}, {"nucleus": "⁶⁹Ga of atom 45", "neighbours": "O at 1.83, 1.83 and 1.87 Å; nearest metal Zn at 2.91 Å", "from_the_defect_Å": 2.07, "in_the_perfect_film": "O at 1.86, 1.88, 1.92, 2.00 and 2.24 Å; nearest metal Zn at 3.06 Å", "moved_from_there_Å": 0.4, "spin_in_s,_p_and_d": {"r²SCAN": "0.026 0.041 0.011", "LAK": "0.024 0.041 0.011", "HSE06": "0.028 0.044 0.012"}, "isotropic_coupling_MHz": {"r²SCAN": 504, "LAK": 463, "HSE06": 517}, "principal_values_MHz": {"r²SCAN": [471, 474, 565], "LAK": [426, 430, 532], "HSE06": [482, 485, 583]}}, {"nucleus": "¹⁷O of atom 75", "neighbours_(and_how_many_O_each_metal_has)": "Ga at 1.84 Å (4 O), Ga at 1.87 Å (3 O), Zn at 1.94 Å (5 O)", "from_the_defect_Å": 3.18, "in_the_perfect_film": "Ga at 1.85 Å (4 O), Zn at 1.95 Å (5 O), Ga at 2.00 Å (5 O)", "moved_from_there_Å": 0.29, "spin_in_s,_p_and_d": {"r²SCAN": "0.005 0.060 0.000", "LAK": "0.005 0.062 0.000", "HSE06": "0.005 0.058 0.000"}, "isotropic_coupling_MHz": {"r²SCAN": -40.0, "LAK": -41.7, "HSE06": -40.2}, "principal_values_MHz": {"r²SCAN": [-27.6, -27.8, -64.5], "LAK": [-29.7, -29.7, -65.6], "HSE06": [-27.7, -28.2, -64.7]}}, {"nucleus": "⁶⁷Zn of atom 63", "neighbours": "O at 1.93, 2.04 and 2.04 Å; H at 1.69 Å; nearest metal Zn at 2.70 Å", "from_the_defect_Å": 1.69, "in_the_perfect_film": "O at 1.89, 1.95, 1.99 and 1.99 Å; nearest metal Zn at 2.93 Å", "moved_from_there_Å": 0.3, "spin_in_s,_p_and_d": {"r²SCAN": "-0.004 0.014 0.029", "LAK": "-0.005 0.014 0.028", "HSE06": "-0.002 0.017 0.025"}, "isotropic_coupling_MHz": {"r²SCAN": -17.3, "LAK": -22.3, "HSE06": -12.1}, "principal_values_MHz": {"r²SCAN": [-8.0, -17.6, -26.2], "LAK": [-12.7, -23.0, -31.3], "HSE06": [-2.5, -13.1, -20.8]}}, {"nucleus": "¹⁷O of atom 112", "neighbours_(and_how_many_O_each_metal_has)": "Ga at 1.83 Å (3 O), Ga at 1.92 Å (5 O), In at 2.17 Å (5 O)", "from_the_defect_Å": 2.92, "in_the_perfect_film": "Ga at 1.86 Å (5 O), Ga at 1.89 Å (5 O), In at 2.16 Å (5 O)", "moved_from_there_Å": 0.07, "spin_in_s,_p_and_d": {"r²SCAN": "0.005 0.029 0.000", "LAK": "0.004 0.031 0.000", "HSE06": "0.005 0.027 0.000"}, "isotropic_coupling_MHz": {"r²SCAN": -41.0, "LAK": -40.5, "HSE06": -40.9}, "principal_values_MHz": {"r²SCAN": [-34.8, -35.1, -53.1], "LAK": [-34.4, -34.5, -52.6], "HSE06": [-34.8, -35.1, -52.8]}}, {"nucleus": "⁶⁷Zn of atom 55", "neighbours": "O at 1.94, 2.01 and 2.03 Å; H at 1.77 Å; nearest metal Zn at 3.10 Å", "from_the_defect_Å": 1.77, "in_the_perfect_film": "O at 1.96, 2.01, 2.04 and 2.06 Å; nearest metal Zn at 3.10 Å", "moved_from_there_Å": 0.18, "spin_in_s,_p_and_d": {"r²SCAN": "0.005 0.009 0.010", "LAK": "0.006 0.009 0.009", "HSE06": "0.006 0.009 0.008"}, "isotropic_coupling_MHz": {"r²SCAN": 24.6, "LAK": 24.6, "HSE06": 24.3}, "principal_values_MHz": {"r²SCAN": [21.2, 22.2, 30.3], "LAK": [21.4, 22.4, 30.2], "HSE06": [21.2, 22.2, 29.5]}}], "ESR_pattern's_standard_deviation_mT": {"whole": {"r²SCAN": 23.2, "LAK": 20.3, "HSE06": 22.5}, "without_the_nucleus_that_adds_most": {"r²SCAN": 11.4, "LAK": 8.3, "HSE06": 8.7}}, "run_times": ["r²SCAN single point with spin, and hyperfine couplings, in VASP (168 atoms): 2,184 s on 16 vCPUs (AMD EPYC).", "LAK single point with spin, and hyperfine couplings, in VASP (168 atoms): 2,268 s on 16 vCPUs (AMD EPYC).", "HSE06 single point with spin, and hyperfine couplings, in VASP (168 atoms): 3,196 s on 32 vCPUs (Intel Xeon)."]}